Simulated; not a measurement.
{"formula": "K2TiO3", "space_group": "Cmcm", "property": "point defect", "of": {"defect": "Cl on O's site", "site": ["O", "4c", 0, 0.8379, 0.25]}, "method": {"name": "HSE06 supercell at one k-point, with the atoms held where r²SCAN left them after a search in PBEsol, and corrected for its size", "program": "VASP 6.6.1, with our DFT code for the band gap and the permittivities, and pydefect 0.10.1 for the correction"}, "notes": ["Only the nearest neighbours are listed, so longer bonds may be left out.", "In such a compound of Ti, HSE06's gap may be too wide as well as too narrow, and the levels' depths err with it.", "The remaining notes are on the crystal's structure and ground state.", "In a wide-gap oxide of Ti, V, Nb, Ta, Mo or W, the gap in r²SCAN is typically 0 to 15% below the measured edge of absorption, by our tests."], "caution": "Some of these results are doubtful; see the notes after them.", "structure": {"cell": {"a": 10.029, "b": 6.955, "c": 5.446}, "sites": [["K", "8g", 0.1624, 0.1482, 0.25], ["Ti", "4c", 0, 0.5852, 0.25], ["O", "4c", 0, 0.8379, 0.25], ["O", "8e", 0.3737, 0, 0]], "relaxed_in": "r²SCAN", "starting_structure": "a calculated one from the Materials Project"}, "values": {"host_band_gap_eV": 5.19, "stable_charges": [1, 0], "transition_levels": [{"charges": "+1/0", "above_valence_band_eV": 3.68, "below_conduction_band_eV": 1.51}]}, "ground_state": {"method": "r²SCAN", "program": "our DFT code", "energy_above_hull_meV_per_atom": 0, "magnetic_order": "none"}, "notes_on_the_results": {"notes": ["Charges from +1 to −1 were calculated, in a supercell of 72 atoms whose images lie 10.0 Å apart. There, at one mean-value k-point, away from Γ, VASP relaxed ten defect structures with PBEsol, and then, with r²SCAN, the best at each charge that the defect held. A relaxation stops, often at its first step in the second functional, once it is predicted to gain under 4 meV more in the first or 8 meV in the second, and that gain is counted. One that runs out of steps may have up to 50 meV left. The size correction (after Kumagai and Oba) uses a static permittivity of 7 to 24 by axis. Of two sites it is on the one that is lowest at a charge of +1, by 0.25 eV in PBEsol. Its other charges were started only there, and on another site its levels may differ.", "VASP then ran HSE06 on three of the defect's structures and on the perfect cell, with the atoms held. Those are the states that were stable in r²SCAN or might become so, and the hybrid hasn't tested any other charge. The valence-band top is the perfect cell's highest level, moved by r²SCAN's step from its k-point to the true top, and the gap of 5.2 eV is HSE06's by our DFT code.", "As the Fermi level rises through the gap, the defect's charge goes from +1 to 0. (+1/0) lies 3.68 eV above the valence-band top and 1.51 eV below the conduction-band bottom. No negative state was found to be stable in the gap (though the crossing (0/−1) lies only 0.40 eV inside the conduction band).", "Counting from the valence-band top, the study from r²SCAN's energies, in the same gap, has (+1/0) at 3.80 eV; (0/−1) at 5.11 eV.", "At a charge of +1, it has 1 Ti at 2.28 Å and 2 K at 2.88 Å, where O had 1 Ti at 1.76 Å and 2 K at 2.70 Å, and lies 0.3 Å off the site. At a charge of 0, with one unpaired electron and 77% of the atoms' spin on one Ti, it has 1 Ti at 2.51 Å and 6 K at 2.85 to 3.23 Å, where O had 1 Ti at 1.76 Å and 6 K at 2.70 to 3.17 Å, and lies 0.3 Å off the site.", "At a charge of −1, HSE06 leaves a force of 1.1 eV/Å, net of any in the perfect cell, on an atom of a localised state that misses being stable by 0.40 eV, so that state might gain up to some tenths of an eV by relaxing."], "on_the_method": {"known_error": "Twenty donors' levels were 0.13 eV from measured ones on average, but the eight deeper than 0.1 eV were 0.3 off and the worst 1.2."}}, "run_times": {"this_property": ["Our DFT code, r²SCAN single point (12 atoms, 75 k-points): 8 s on 4 vCPUs (AMD EPYC).", "Our DFT code, HSE06 single point with band energies (12 atoms, 36 k-points, bands at 2 k-points): 36 s on 16 vCPUs (AMD EPYC).", "Our DFT code, r²SCAN single point with band energies (12 atoms, 90 k-points, bands at 4 k-points): 8 s on 4 vCPUs (AMD EPYC).", "Our DFT code, r²SCAN DFPT Γ-point phonons, permittivity and Born charges with their ground state (12 atoms, 75 k-points, further k-points of its own for the field's response): 27 s on 16 vCPUs (AMD EPYC).", "pydefect, finite-size charge corrections, 12 runs: 2 to 4 s each on 4 vCPUs, summing to 31 s.", "Its runs, timed or not, include those on the perfect crystal, and the semilocal search for the defect's structures."]}}